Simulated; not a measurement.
{"formula": "AgMg(CO3)2", "space_group": "P-1", "property": "electric field gradients and quadrupole couplings", "method": {"name": "r²SCAN", "program": "dft", "known_error": "In our tests on 74 crystals, none a known magnet or with a U, 83 quadrupole couplings lay typically 10% from the measured ones, but small ones can be far off, and in four salts with nearly degenerate d orbitals Fe's Mössbauer splittings were mostly 1.6 to 3 times too large."}, "notes": ["The gradients are for atoms at rest. Vzz is the tensor's principal value of largest size. A coupling is the size of eQVzz/h, for the isotope's tabulated quadrupole moment Q (Stone, IAEA, INDC(NDS)-0833, 2021). A site's number counts its element's sites in the structure's order.", "The gradients are those of the magnetic state, whose order, uneven filling of the orbitals or slight distortion can give a site a gradient or an asymmetry that the structure's symmetry forbids. Where it makes a site's atoms differ, the largest is given. An NQR line leaves out the hyperfine field of that order, which would split it.", "The remaining notes are on the crystal's structure and ground state.", "r²SCAN can choose the wrong magnetic order, or give one to a crystal that really has none."], "caution": "Some of these results are doubtful; see the notes after them.", "structure": {"cell": {"a": 4.727, "b": 4.796, "c": 5.708, "alpha": 88.63, "beta": 67.77, "gamma": 61.79}, "sites": [["Ag", "1a", 0, 0, 0], ["Mg", "1g", 0, 0.5, 0.5], ["C", "2i", 0.4693, 0.7799, 0.2659], ["O", "2i", 0.2317, 0.0572, 0.2528], ["O", "2i", 0.2439, 0.2466, 0.7366], ["O", "2i", 0.427, 0.5388, 0.2792]], "relaxed_in": "r²SCAN", "starting_structure": "a calculated one from the Alexandria database"}, "values": {"sites": {"Ag": {"Vzz_1e21_V_per_m2": -12.2, "asymmetry": 0.16}, "Mg": {"Vzz_1e21_V_per_m2": -1.09, "asymmetry": 0.41, "Vzz_axis": "towards a neighbouring O", "isotope": "25Mg", "quadrupole_coupling_size_MHz": 5.27, "highest_NQR_line_MHz": 1.53}, "C": {"Vzz_1e21_V_per_m2": 2.91, "asymmetry": 0.26}, "O1": {"Vzz_1e21_V_per_m2": 11.6, "asymmetry": 0.94, "isotope": "17O", "quadrupole_coupling_size_MHz": 7.16, "highest_NQR_line_MHz": 1.91}, "O2": {"Vzz_1e21_V_per_m2": 11.8, "asymmetry": 0.81, "isotope": "17O", "quadrupole_coupling_size_MHz": 7.29, "highest_NQR_line_MHz": 1.99}, "O3": {"Vzz_1e21_V_per_m2": -11.8, "asymmetry": 0.97, "isotope": "17O", "quadrupole_coupling_size_MHz": 7.29, "highest_NQR_line_MHz": 1.94}}}, "ground_state": {"method": "r²SCAN", "program": "dft", "energy_above_hull_meV_per_atom": 7, "magnetic_order": "antiferromagnetic"}, "notes_on_the_results": {"notes": ["Where the asymmetry is near 1, Vzz's sign and axis say little.", "The remaining notes are on the crystal's structure and ground state.", "The crystal's relaxation began in space group R-3 with 10 atoms in the primitive cell, and didn't keep that symmetry.", "Without a U, the gap in r²SCAN of a compound with moments on an open d shell can be several times too narrow."]}, "run_times": {"this_property": ["r²SCAN single point with electric field gradients (20 atoms, 192 k-points, spin-polarised): 32 s on 16 vCPUs (AMD EPYC)."]}}